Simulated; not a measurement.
{"formula": "NiPdCuSb", "space_group": "F-43m", "property": "orbital make-up of the electronic states", "method": {"name": "r²SCAN, with Löwdin's projections of the states", "program": "our DFT code", "known_error": "In our tests on 61 crystals, our DFT code and VASP agreed within 0.05 eV on a centre and 1 point on a share nine times in ten, but another choice of orbitals often changes a share by 10 to 60% of itself, and typically moves a centre by 0.1 eV, or by 0.3 for an early metal's d and 0.7 for a metal's p."}, "notes": ["Our DFT code projects the states on free atoms' orbitals, made orthogonal by Löwdin's method, and our own script averages over energy, so counts and shares are approximate.", "A shell's centre is the mean energy of the middle 80% of its filled states, over all its element's atoms, and its marks are the means around their 10% and 90% points. Its count includes its share of the bonds, so a formally empty shell has one too.", "Energies are from the Fermi level, and states are counted down to −12 eV, or −17 for Sb 5s and Sb 5p. A shell may have gaps between its marks, so its centre is a mean and needn't be a level. Weight in a distant band can pull a mark far out, and the centre too.", "Densities of states are of both spins, and are converged to about 5%, except beside narrow peaks and in dips. Those at the Fermi level are averaged over about 0.1 eV, so beside a steep edge they take in its tail.", "The rest of the states lies in shells that aren't named, such as most elements' outer s, or in no orbital, as between the atoms. Most metals' empty p shells aren't projected on, so their neighbours' counts and shares take in part of that weight.", "These states are calculated without spin–orbit coupling, which would split Sb 5p."], "values": {"filled_shells": {"Ni 3d": {"electrons_per_atom": 9.0, "centre_eV": -1.68, "lower_mark_eV": -3.4, "upper_mark_eV": -0.7}, "Pd 4d": {"electrons_per_atom": 9.4, "centre_eV": -3.84, "lower_mark_eV": -5.8, "upper_mark_eV": -1.7}, "Cu 3d": {"electrons_per_atom": 9.8, "centre_eV": -2.84, "lower_mark_eV": -4.2, "upper_mark_eV": -1.8}, "Sb 5s": {"electrons_per_atom": 1.6, "centre_eV": -10.83, "lower_mark_eV": -12.0, "upper_mark_eV": -4.4}, "Sb 5p": {"electrons_per_atom": 3.6, "centre_eV": -4.84, "lower_mark_eV": -7.1, "upper_mark_eV": -1.1}}, "states_at_the_fermi_level_per_eV_per_atom": 0.45, "mean_states_per_eV_per_atom_in_ranges_from_the_fermi_level": {"−1.5 to 0 eV": 1.11, "−0.3 to 0 eV": 0.5, "0 to 0.3 eV": 0.47, "0 to 1.5 eV": 0.29}, "shares_at_the_fermi_level_percent": {"Ni 3d": 36, "Sb 5p": 23, "Pd 4d": 14, "Cu 3d": 7, "Sb 5s": 5, "the rest": 14}, "states_at_the_fermi_level_per_eV_per_atom_of_its_element": {"Ni 3d": 0.66, "Pd 4d": 0.25, "Cu 3d": 0.13, "Sb 5s": 0.096, "Sb 5p": 0.42}}, "structure": {"cell": {"a": 6.137}, "sites": [["Ni", "4a", 0, 0, 0], ["Pd", "4b", 0.5, 0.5, 0.5], ["Cu", "4c", 0.25, 0.25, 0.25], ["Sb", "4d", 0.75, 0.75, 0.75]], "relaxed_in": "r²SCAN", "starting_structure": "a calculated one from the Alexandria database"}, "ground_state": {"method": "r²SCAN", "program": "our DFT code", "energy_above_hull_meV_per_atom": 115, "magnetic_order": "none"}, "notes_on_the_results": {"notes": ["Within 1.5 eV of the Fermi level the density of states, per eV and atom and averaged over about 0.1 eV, is highest (2.60) at −1.40 eV. It stays above half of that from −1.78 to −1.12 eV, which reaches beyond those 1.5 eV. Within 1.5 eV of the Fermi level it is lowest (0.15) at the upper end of that range."]}, "run_times": {"this_property": ["Our DFT code, r²SCAN single point with density of states (4 atoms, 10×10×10 k-mesh, 19×19×19 k-mesh for the density of states): 20 s on 4 vCPUs (AMD EPYC)."]}}